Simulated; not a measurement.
{"formula": "Y5RuPd2", "space_group": "Pbam", "property": "plasma frequency and Fermi velocity", "method": {"name": "r²SCAN", "program": "The DFT code and BoltzTraP2 26.3.1", "known_error": "In our tests on 28 metals, its plasma frequencies missed the measured ones by 13% in the median and were mostly too high, most of all in the magnets Fe and FeSn, at 1.7 and 2.6 times the measured."}, "notes": ["BoltzTraP2 interpolated the bands from 1632 irreducible k-points. The sums over the Fermi surface are at 300 K, without spin–orbit coupling. The plasma frequency is Drude's, unscreened. All electrons are taken to have one mean free path λ, which isn't calculated. Correlations that make electrons heavier are left out."], "values": {"plasma_frequency_eV": 1.99, "rms_fermi_velocity_1e5_m_per_s": 2.52, "resistivity_times_mean_free_path_1e-16_ohm_m2": 35.1, "lowest_plasma_frequency_eV": 1.56, "highest_plasma_frequency_eV": 2.47, "resistivity_times_mean_free_path_along_best_axis_1e-16_ohm_m2": 24.2, "resistivity_times_mean_free_path_along_worst_axis_1e-16_ohm_m2": 50.3}, "structure": {"cell": {"a": 7.814, "b": 11.911, "c": 4.251}, "sites": [["Y", "2a", 0, 0, 0], ["Y", "4g", 0.1602, 0.301, 0], ["Y", "4h", 0.1778, 0.586, 0.5], ["Ru", "2c", 0, 0.5, 0], ["Pd", "4h", 0.0489, 0.8307, 0.5]], "relaxed_in": "r²SCAN", "starting_structure": "a calculated one from the Alexandria database"}, "ground_state": {"method": "r²SCAN", "program": "dft", "energy_above_hull_meV_per_atom": 29, "magnetic_order": "none"}, "notes_on_the_results": {"notes": ["The plasma frequency is 2.47 eV along c, 1.82 along a and 1.56 along b, with a root mean square of 1.99. On their own k-mesh, these sums have 0.59 states per eV and atom at the Fermi level.", "The resistivity times λ is 24.2 × 10⁻¹⁶ Ω m² along c, 41.3 along a and 50.3 along b, with a harmonic mean of 35.1."]}, "run_times": {"this_property": ["r²SCAN single point with band energies, 10 runs (16 atoms, 112 k-points): from 12 s (bands at 45 k-points) to 91 s (bands at 648 k-points) on 16 vCPUs, summing to 9.0 min.", "BoltzTraP2, band interpolation and Boltzmann transport, 5 runs (16 atoms, 11 bands): from 3 s (45 irreducible k-points) to 14 s (1,632 irreducible k-points) on 4 vCPUs (AMD EPYC), summing to 28 s.", "Together these used 2.4 vCPU-hours."]}}